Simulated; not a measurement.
{"series": "The Ba–Ge system: Hall coefficients", "what_changes": "the structure, and the share of Ge where the formulas differ", "about": "These values are gathered from the members' own records, and the series may have further members that aren't given here. A pair of members is compared in the methods that have both. The methods disagree on it if two put it in opposite orders, each by more than any stated margin, and it's otherwise too close to tell if one is within that margin. Signs are counted likewise. A percentage is null where the mean size is within the margin. Agreement between methods doesn't show that they're right.", "quantities": [{"quantity": "the mean weak-field Hall coefficient at 295 K, for equal mean free paths, in 1e-10 m³/C", "methods_and_checks": ["Plane-wave PAW DFT, on perfect crystals at zero pressure, some of which may really be disordered, or stable only at another pressure or temperature. The main method is r²SCAN. Every method takes the main one's 0 K lattice. The transport is semiclassical, and the scattering isn't calculated: all states are assumed to have equal paths. The mean is a third of the Hall tensor's trace, and is negative for electrons. Our Hall coefficients missed their lab check, which was fixed beforehand for equal paths. In 15 nonmagnetic compounds at room temperature, two of them silicides and none an aluminide, the main method's differed from the measured ones by a median 59%, with one sign wrong, and 5 of 14 elements' signs were wrong too. For equal times the compounds' differed by 57%, with no sign wrong. With the phonons' own scattering they differed by 39%, with no sign wrong, in the 14 that gave a value. Most of the measurements are of films or were read off figures, and three doubtful ones were left out. Other studies of three of our worst misses, which we looked for only afterwards, differ from those used by up to tenfold and lie nearer to ours, so these figures may overstate our errors up to twofold."], "members": [{"member": "BaGe (Cmcm)", "note": "The mean Hall coefficient's sign depends on the scattering: r²SCAN's for equal paths is the opposite of that for equal times, and so may be wrong. In r²SCAN its ρλ differs 5.3-fold between directions, so a polycrystal's Hall coefficient can lie far from this mean.", "r²SCAN": -30.8, "PBEsol": -18.0, "LAK": -30.2, "HSE06": -34.4, "r²SCAN with spin–orbit coupling": -31.2}, {"member": "Ba3Ge5 (Cmcm)", "note": "In HSE06 the program warned of a possible lower state, with a gap or unpaired spins, though true metals can get that warning too. None was searched for. For a field along at least one axis, the Hall coefficient's sign depends on the scattering. In r²SCAN its bands' parts of the mean Hall coefficient for equal paths nearly cancel, so unequal scattering could change even its sign.", "r²SCAN": 2.24, "PBEsol": 2.66, "LAK": 2.03, "HSE06": 2.04, "r²SCAN with spin–orbit coupling": 2.38}, {"member": "BaGe2 (I4_1/amd)", "note": "In r²SCAN its bands' parts of the mean Hall coefficient for equal paths nearly cancel, so unequal scattering could change even its sign.", "r²SCAN": 3.02, "PBEsol": 0.31, "LAK": 3.78, "HSE06": 4.22, "r²SCAN with spin–orbit coupling": 2.66}, {"member": "BaGe3 (P6_3/mmc)", "note": "In HSE06 the program warned of a possible lower state, with a gap or unpaired spins, though true metals can get that warning too. None was searched for. In r²SCAN its ρλ differs 5.3-fold between directions, so a polycrystal's Hall coefficient can lie far from this mean.", "r²SCAN": -10.4, "PBEsol": -8.42, "LAK": -10.4, "HSE06": -10.3, "r²SCAN with spin–orbit coupling": -10.6}], "agreement": {"margin": 0.05, "all methods": {"on_each_member's_sign": {"agree": 4, "disagree": 0}, "on_each_pair's_order": {"agree": 5, "disagree": 1}}, "PBEsol against r²SCAN": {"on_each_member's_sign": {"agree": 4, "disagree": 0}, "on_each_pair's_order": {"agree": 5, "disagree": 1}, "mean_difference": 3.12, "mean_absolute_difference_as_percent_of_the_mean_size": 38.5, "mean_absolute_difference_in_changes_between_members_as_percent_of_their_mean_size": 42.1}, "LAK against r²SCAN": {"on_each_member's_sign": {"agree": 4, "disagree": 0}, "on_each_pair's_order": {"agree": 6, "disagree": 0}, "mean_difference": 0.288, "mean_absolute_difference_as_percent_of_the_mean_size": 3.4, "mean_absolute_difference_in_changes_between_members_as_percent_of_their_mean_size": 3.1}, "HSE06 against r²SCAN": {"on_each_member's_sign": {"agree": 4, "disagree": 0}, "on_each_pair's_order": {"agree": 6, "disagree": 0}, "mean_difference": -0.625, "mean_absolute_difference_as_percent_of_the_mean_size": 11.0, "mean_absolute_difference_in_changes_between_members_as_percent_of_their_mean_size": 12.9}, "r²SCAN with spin–orbit coupling against r²SCAN": {"on_each_member's_sign": {"agree": 4, "disagree": 0}, "on_each_pair's_order": {"agree": 6, "disagree": 0}, "mean_difference": -0.205, "mean_absolute_difference_as_percent_of_the_mean_size": 2.4, "mean_absolute_difference_in_changes_between_members_as_percent_of_their_mean_size": 1.6}}}, {"quantity": "the mean weak-field Hall coefficient at 295 K, for equal relaxation times, in 1e-10 m³/C", "methods_and_checks": ["Plane-wave PAW DFT, on perfect crystals at zero pressure, some of which may really be disordered, or stable only at another pressure or temperature. The main method is r²SCAN. Every method takes the main one's 0 K lattice. The transport is semiclassical, and the scattering isn't calculated: all states are assumed to have equal times. The mean is a third of the Hall tensor's trace, and is negative for electrons. Our Hall coefficients missed their lab check, which was fixed beforehand for equal paths. In 15 nonmagnetic compounds at room temperature, two of them silicides and none an aluminide, the main method's differed from the measured ones by a median 59%, with one sign wrong, and 5 of 14 elements' signs were wrong too. For equal times the compounds' differed by 57%, with no sign wrong. With the phonons' own scattering they differed by 39%, with no sign wrong, in the 14 that gave a value. Most of the measurements are of films or were read off figures, and three doubtful ones were left out. Other studies of three of our worst misses, which we looked for only afterwards, differ from those used by up to tenfold and lie nearer to ours, so these figures may overstate our errors up to twofold."], "members": [{"member": "BaGe (Cmcm)", "note": "The mean Hall coefficient's sign depends on the scattering: r²SCAN's for equal paths is the opposite of that for equal times, and so may be wrong. In r²SCAN its ρλ differs 5.3-fold between directions, so a polycrystal's Hall coefficient can lie far from this mean.", "r²SCAN": 6.09, "PBEsol": -10.3, "LAK": 21.6, "HSE06": 5.26, "r²SCAN with spin–orbit coupling": 5.17}, {"member": "Ba3Ge5 (Cmcm)", "note": "In HSE06 the program warned of a possible lower state, with a gap or unpaired spins, though true metals can get that warning too. None was searched for. For a field along at least one axis, the Hall coefficient's sign depends on the scattering. In r²SCAN its bands' parts of the mean Hall coefficient for equal paths nearly cancel, so unequal scattering could change even its sign.", "r²SCAN": 6.04, "PBEsol": 7.77, "LAK": 5.95, "HSE06": 6.31, "r²SCAN with spin–orbit coupling": 6.44}, {"member": "BaGe2 (I4_1/amd)", "note": "In r²SCAN its bands' parts of the mean Hall coefficient for equal paths nearly cancel, so unequal scattering could change even its sign.", "r²SCAN": 6.36, "PBEsol": 2.96, "LAK": 7.3, "HSE06": 7.79, "r²SCAN with spin–orbit coupling": 5.74}, {"member": "BaGe3 (P6_3/mmc)", "note": "In HSE06 the program warned of a possible lower state, with a gap or unpaired spins, though true metals can get that warning too. None was searched for. In r²SCAN its ρλ differs 5.3-fold between directions, so a polycrystal's Hall coefficient can lie far from this mean.", "r²SCAN": -8.53, "PBEsol": -7.47, "LAK": -8.27, "HSE06": -8.37, "r²SCAN with spin–orbit coupling": -8.15}], "agreement": {"margin": 0.05, "all methods": {"on_each_member's_sign": {"agree": 3, "disagree": 1}, "on_each_pair's_order": {"agree": 2, "disagree": 4}}, "PBEsol against r²SCAN": {"on_each_member's_sign": {"agree": 3, "disagree": 1}, "on_each_pair's_order": {"agree": 3, "disagree": 2, "too_close_to_tell": 1}, "mean_difference": -4.25, "mean_absolute_difference_as_percent_of_the_mean_size": 83.6, "mean_absolute_difference_in_changes_between_members_as_percent_of_their_mean_size": 131.5}, "LAK against r²SCAN": {"on_each_member's_sign": {"agree": 4, "disagree": 0}, "on_each_pair's_order": {"agree": 4, "disagree": 1, "too_close_to_tell": 1}, "mean_difference": 4.16, "mean_absolute_difference_as_percent_of_the_mean_size": 62.2, "mean_absolute_difference_in_changes_between_members_as_percent_of_their_mean_size": 106.2}, "HSE06 against r²SCAN": {"on_each_member's_sign": {"agree": 4, "disagree": 0}, "on_each_pair's_order": {"agree": 5, "disagree": 0, "too_close_to_tell": 1}, "mean_difference": 0.257, "mean_absolute_difference_as_percent_of_the_mean_size": 10.0, "mean_absolute_difference_in_changes_between_members_as_percent_of_their_mean_size": 15.4}, "r²SCAN with spin–orbit coupling against r²SCAN": {"on_each_member's_sign": {"agree": 4, "disagree": 0}, "on_each_pair's_order": {"agree": 4, "disagree": 1, "too_close_to_tell": 1}, "mean_difference": -0.19, "mean_absolute_difference_as_percent_of_the_mean_size": 8.6, "mean_absolute_difference_in_changes_between_members_as_percent_of_their_mean_size": 11.1}}}, {"quantity": "the transverse magnetoresistance at 295 K, in 10 T and for a path of 10 nm, in %", "methods_and_checks": ["Plane-wave PAW DFT, on perfect crystals at zero pressure, some of which may really be disordered, or stable only at another pressure or temperature. The main method is r²SCAN. Every method takes the main one's 0 K lattice. The transport is semiclassical, and the scattering isn't calculated: all states are assumed to have equal paths. It's a mean over three axes at right angles, and has no lab check."], "members": [{"member": "BaGe (Cmcm)", "r²SCAN": 2.8, "PBEsol": 2.1, "LAK": 3.8, "HSE06": 2.9, "r²SCAN with spin–orbit coupling": 2.7}, {"member": "Ba3Ge5 (Cmcm)", "note": "In HSE06 the program warned of a possible lower state, with a gap or unpaired spins, though true metals can get that warning too. None was searched for.", "r²SCAN": 2.4, "PBEsol": 2.4, "LAK": 2.4, "HSE06": 2.3, "r²SCAN with spin–orbit coupling": 3.0}, {"member": "BaGe2 (I4_1/amd)", "r²SCAN": 3.4, "PBEsol": 3.7, "LAK": 3.3, "HSE06": 3.6, "r²SCAN with spin–orbit coupling": 3.2}, {"member": "BaGe3 (P6_3/mmc)", "note": "In HSE06 the program warned of a possible lower state, with a gap or unpaired spins, though true metals can get that warning too. None was searched for.", "r²SCAN": 1.3, "PBEsol": 1.7, "LAK": 1.2, "HSE06": 1.1, "r²SCAN with spin–orbit coupling": 1.2}], "agreement": {"margin": 0.01, "all methods": {"on_each_member's_sign": {"agree": 4, "disagree": 0}, "on_each_pair's_order": {"agree": 4, "disagree": 2}}, "PBEsol against r²SCAN": {"on_each_member's_sign": {"agree": 4, "disagree": 0}, "on_each_pair's_order": {"agree": 5, "disagree": 1}, "mean_difference": 0.0, "mean_absolute_difference_as_percent_of_the_mean_size": 14.1, "mean_absolute_difference_in_changes_between_members_as_percent_of_their_mean_size": 53.7}, "LAK against r²SCAN": {"on_each_member's_sign": {"agree": 4, "disagree": 0}, "on_each_pair's_order": {"agree": 5, "disagree": 1}, "mean_difference": 0.2, "mean_absolute_difference_as_percent_of_the_mean_size": 12.1, "mean_absolute_difference_in_changes_between_members_as_percent_of_their_mean_size": 50.7}, "HSE06 against r²SCAN": {"on_each_member's_sign": {"agree": 4, "disagree": 0}, "on_each_pair's_order": {"agree": 6, "disagree": 0}, "mean_difference": 0.0, "mean_absolute_difference_as_percent_of_the_mean_size": 6.1, "mean_absolute_difference_in_changes_between_members_as_percent_of_their_mean_size": 20.9}, "r²SCAN with spin–orbit coupling against r²SCAN": {"on_each_member's_sign": {"agree": 4, "disagree": 0}, "on_each_pair's_order": {"agree": 5, "disagree": 1}, "mean_difference": 0.05, "mean_absolute_difference_as_percent_of_the_mean_size": 10.1, "mean_absolute_difference_in_changes_between_members_as_percent_of_their_mean_size": 35.8}}}]}